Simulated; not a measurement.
{"formula": "MgIrPt2", "space_group": "Cmmm", "property": "Bader charges", "method": {"name": "r²SCAN, with Bader's analysis of the density", "program": "our DFT code", "known_error": "In our tests on over 100 crystals, our DFT code's and VASP's mean charges of an element differed by 0.01 e in the median, and by about 0.3 e at most, in perchlorates, where our DFT code's match a calculation with all the electrons."}, "notes": ["A Bader charge is not an oxidation state: in a salt it's usually smaller, and in an alloy it also counts how the atoms share the space.", "Our own script averages the atoms' charges, and gives any maximum of the density on a bond between two like atoms of a non-metal or metalloid to those atoms.", "Electrons between the atoms, as in an electride, count as an atom's unless the density has a maximum there.", "The values leave out spin–orbit coupling."], "structure": {"cell": {"a": 5.588, "b": 7.676, "c": 2.779}, "sites": [["Mg", "2a", 0, 0, 0], ["Ir", "2b", 0.5, 0, 0], ["Pt", "4f", 0.25, 0.25, 0.5]], "relaxed_in": "r²SCAN", "starting_structure": "a calculated one from the Alexandria database"}, "values": {"mean_charges_e": {"Mg": 1.63, "Ir": -0.2, "Pt": -0.72}, "mean_basin_volumes_Å3": {"Mg": 5.0, "Ir": 16.5, "Pt": 19.0}}, "ground_state": {"method": "r²SCAN", "program": "our DFT code", "energy_above_hull_meV_per_atom": 71, "magnetic_order": "none"}, "run_times": {"this_property": ["Our DFT code, r²SCAN single point with Bader charges (4 atoms, 3,456 k-points): 24 s on 4 vCPUs (AMD EPYC)."]}}